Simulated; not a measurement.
{"title": "the dangling bond of (*Ge)₂(*SiH)Ge• taking F from XeF₂, on Si₀.₅Ge₀.₅(100)-(2×1), with one H on each dimer atom", "sort": "a dangling bond's halogenation", "process": "chemical etching, by neutral molecules or atoms in a vacuum, with no ions, light or solvent", "equation": "(*Ge)₂(*SiH)Ge• + XeF₂(g) → (*Ge)₂(*SiH)GeF + XeF(g)", "notation": "A star marks an atom that is bound to the rest of the solid, a dot a dangling bond, and (g) one molecule or atom in the gas.", "surface": "Si₀.₅Ge₀.₅(100)-(2×1), with one H on each dimer atom. On the reacting Ge atom, H was taken off, which leaves a dangling bond.", "molecules": ["XeF₂, xenon difluoride"], "series": [{"series": "A dangling bond takes a halogen from a molecule (the surface: Si₀.₅Ge₀.₅(100)-(2×1), with one H on each dimer atom; the site: 1; the atom's end groups: none; the atom's bonds to the solid: 3)", "what_changes": "the etchant", "here": "XeF₂"}, {"series": "A dangling bond takes a halogen from a molecule (the etchant: XeF₂; the atom's end groups: none; the atom's bonds to the solid: 3)", "what_changes": "the surface and its site", "here": "Si₀.₅Ge₀.₅(100)-(2×1), with one H on each dimer atom; site 1; (*Ge)₂(*SiH)Ge"}], "method": {"slab": "The slab was cut from the bulk crystal, with 7 atomic layers and an H-capped back. The lowest 2 layers and their H are held. For this record DFT relaxed all but the 32 held atoms of the slab's 79 (Ge₂₈Si₂₈H₂₃), in a periodic cell of 11.07 by 11.07 Å at 90° (1.22 nm²) that is 27.5 Å high. The cell's sides and the held atoms' places were set beforehand, with our DFT code, another plane-wave PAW code.", "dft": "Plane-wave PAW DFT in VASP 6.6.1, with a cutoff of 500 eV, a 2×2 mesh of k-points shifted from Γ by 0.5 and 0.5 of a step, Gaussian smearing of 0.01 eV and a dipole correction. Each gas is one molecule in a box, at the same cutoff. The PAW datasets are VASP's F_GW_new, Ge_GW, Ge_d, H_GW, Si and Xe_GW, whose projectors are applied in real space on slabs. Of an element's two, the one with the d shell as valence is for its atoms in the bonds that the search named, those that leave, those bound to N, O or F before the step, and a gas's. Structures were converged on r²SCAN+rVV10's own forces, to 0.03 eV/Å unless a doubt says otherwise, by our optimiser, in which a learned potential only chooses the next point. Each energy is then a single point from a fresh start, with its total moment held at a whole number. Where a closed shell on a slab had orbitals that polarise easily, or a narrow gap, a start with opposed moments was tried too, and a triplet if that won, if the gap was narrow or, in r²SCAN+rVV10, if one atom had filled and empty levels close together. A molecule with a small gap was tried at other total moments. Other methods began from r²SCAN+rVV10's moments, and on a slab kept an open shell's total. The lowest state is given, and that search can miss a lower one. The values in HSE06-D3(BJ), rev-vdW-DF2 and RPBE are such single points on r²SCAN+rVV10's structures, and not those methods' own minima or saddles. RPBE has no dispersion term, so can put a state that dispersion binds, as it does a large adsorbed molecule, far too high. Short launches in RPBE start each run, seed its spins, and print the charges of r²SCAN+rVV10's orbitals, which they then hold still. Their energies and forces, of which VASP can warn, aren't used. HSE06's exact exchange is on VASP's coarser grid (PRECFOCK = Fast), which by an estimate puts about 1% of such cases off by 0.02 to 0.05 eV, or over 10% of a small value.", "search": "Paths were searched with the potential PET-MAD (PET-MAD-S 1.6, learned from r²SCAN without spin), with D3(BJ) added. From 1 choice of reacting atoms it relaxed 80 poses with the bonds half made, tried to climb from 5 of them to saddles, and drove the bonds from 10 other starts, and found 9 paths, repeats included. One of the lowest paths was then tried in DFT. A lower path, or another reaction altogether, may exist. Any barrier between the gas and the path's start wasn't searched for in DFT. Beside those counts, a second search from 22 new starts, with another learned potential, offered DFT two further paths. The lowest product was also sought by a second search, from new starts.", "zero_point_terms": "They are harmonic, from the vibrations of 8 atoms at and around the reacting bonds, with all the others held. DFT's are from central differences of 0.03 Å, which soften the turning of an X–H, so that a free H₂'s or HF's reads up to about 200i cm⁻¹. "}, "known_errors": ["For five abstractions of H from silanes and germane by H or Br atoms in the gas, whose measured activation energies are 0.03 to 0.22 eV, r²SCAN+rVV10 and HSE06-D3(BJ) gave no barrier, and CCSD(T) on r²SCAN+rVV10's paths was 67% too low, so all missed our mark. These checks, and any counts of repeated searches, are from calculations in our DFT code, another code. The quickest 26 of 28 steps that were searched afresh in both codes had the same sort of outcome, though in one a search found only a part of the path. Their r²SCAN+rVV10 barriers and other energies differed by a mean 0.018 eV (under 2%), and by at most 0.05 eV but for two reaction energies (0.13 and 0.28 eV), whose searches probably found different products. The other 2 weren't compared.", "In a random 44 steps with a whole barrier, a harder search from another seed moved that by a mean 0.04 eV (3%), and lowered no highest saddle by over 0.05 eV, but in two it found only a barrier 0.3 or 0.5 eV (5 or 48%) higher. Of eight with a partial or stray path, it lowered one by 1.05 eV (75% of those barriers' mean). Of 11 with no barrier, it gave a saddle in one. ", "Energies are electronic ones, extrapolated to no smearing, with no zero-point, thermal or entropy terms and no spin–orbit coupling. They hold for this slab and coverage, and the slab's size wasn't varied for this case."], "doubts": ["Semilocal DFT spreads an unpaired electron too widely, which usually lowers a radical's barriers, and can remove them.", "The alloy is one random arrangement, with each layer half Ge and every dimer Si–Ge, whereas Ge gathers at a real face.", "Some of these results are doubtful; see the notes after them."], "reacting_bonds": {"mechanism_searched": "The reacting Ge atom takes F from the molecule, whose rest leaves as a radical.", "site_and_mechanism": "directly", "bonds_to_form": ["Ge52–F81"], "bonds_to_break": ["F81–Xe80"]}, "outcome": "No barrier was found along this path. DFT followed it downhill to the reacted state. It starts 0.12 eV below the reactants apart, with the gas's nearest atom 3.8 Å from one of the surface's. The gas can also stay whole, as the adsorbed complex, and the barrier from that is unknown. The step's largest rise is from the path's end to the products apart.", "values": [{"quantity": "barrier from the path's start to its end", "definition": "No saddle was found, in r²SCAN+rVV10. The other methods didn't test that.", "eV": {"r²SCAN+rVV10": 0.0}}, {"quantity": "largest rise, with further reactions", "definition": "Each method's own largest rise from one state to a later one, between the reactants and the products, among the states that it calculated. In r²SCAN+rVV10 it's from the path's end to the products apart. It isn't that of the equation as written, since other bonds have changed too (in the path's end, Si55–F82 formed, and Si48–Si55 and Xe80–F82 parted).", "eV": {"r²SCAN+rVV10": 3.12, "HSE06-D3(BJ)": 3.14, "rev-vdW-DF2": 2.97, "RPBE": 2.44}, "agreement": "The slab's 3 methods with dispersion span 0.17 eV, or 5% of r²SCAN+rVV10's value.", "zero_point_term_to_add_eV": {"r²SCAN+rVV10": -0.05}}, {"quantity": "adsorption energy", "definition": "The energy of the adsorbed complex less that of the reactants apart. It's negative where the gas binds, before it reacts. Only places near the reacting sites were searched.", "eV": {"r²SCAN+rVV10": -0.23, "HSE06-D3(BJ)": -0.26, "rev-vdW-DF2": -0.22, "RPBE": 0.13}, "agreement": "The slab's 3 methods with dispersion agree on the sign, and span 0.04 eV, or 17% of r²SCAN+rVV10's value. RPBE, without dispersion, has the opposite sign to r²SCAN+rVV10.", "zero_point_term_to_add_eV": {"r²SCAN+rVV10": 0.01}}, {"quantity": "reaction energy", "definition": "The energy of the products apart less that of the reactants apart. It's negative where the step releases energy. The surface after was relaxed from this path's end, and may not be in its lowest form.", "eV": {"r²SCAN+rVV10": -2.31, "HSE06-D3(BJ)": -2.36, "rev-vdW-DF2": -2.03, "RPBE": -2.07}, "agreement": "The slab's 3 methods with dispersion agree on the sign, and span 0.33 eV, or 14% of r²SCAN+rVV10's value. RPBE, without dispersion, has the same sign as r²SCAN+rVV10.", "zero_point_term_to_add_eV": {"r²SCAN+rVV10": -0.02}}, {"quantity": "reaction energy before anything leaves, with further reactions", "definition": "The energy of the path's end less that of the reactants apart. It isn't that of the equation as written, since other bonds have changed too (in the path's end, Si55–F82 formed, and Si48–Si55 and Xe80–F82 parted).", "eV": {"r²SCAN+rVV10": -5.43, "HSE06-D3(BJ)": -5.5, "rev-vdW-DF2": -5.0, "RPBE": -4.51}, "agreement": "The slab's 3 methods with dispersion agree on the sign, and span 0.50 eV, or 9% of r²SCAN+rVV10's value. RPBE, without dispersion, has the same sign as r²SCAN+rVV10.", "zero_point_term_to_add_eV": {"r²SCAN+rVV10": 0.03}}, {"quantity": "desorption energy of what leaves, with further reactions", "definition": "The energy of the products apart less that of the path's end. It includes the surface's relaxation afterwards, and no barrier to it was searched for. It isn't that of the equation as written, since other bonds have changed too (in the path's end, Si55–F82 formed, and Si48–Si55 and Xe80–F82 parted).", "eV": {"r²SCAN+rVV10": 3.12, "HSE06-D3(BJ)": 3.14, "rev-vdW-DF2": 2.97, "RPBE": 2.44}, "agreement": "The slab's 3 methods with dispersion agree on the sign, and span 0.17 eV, or 5% of r²SCAN+rVV10's value. RPBE, without dispersion, has the same sign as r²SCAN+rVV10.", "zero_point_term_to_add_eV": {"r²SCAN+rVV10": -0.05}}], "notes": ["A separate search over sites and conformers found no product of this equation alone that lies more than 0.05 eV below this path's."], "states": {"about": "All of these are r²SCAN+rVV10's, unless a key names another method. An atom's number is its place in the cell, and a bonded neighbour is any atom within about 1.3 times the sum of the covalent radii, which at a saddle can be a mere contact. Energies count from the surface before the step, with any arriving gas far away. Stiff vibrations are the harmonic ones above 1300 cm⁻¹, of the atoms around the reacting bonds alone. An atom's moment is that within its Voronoi cell. A slab's gap and edges are those of the whole thin slab at its k-points, surface states and underside included, so they aren't the material's own. Those points omit Γ, so they can overstate even the slab's gap, and serve only to compare states. Where a molecule has no bound empty level, its LUMO is a state of its box. The dipole is the whole cell's, and is positive where its positive end is on top. Bader's charges are left out where their basins were doubtful, and on a slab with covalent bonds between like atoms, where their signs can mislead. Hirshfeld's are on another scale, and are usually several times smaller. ", "in_order": [{"state": "the surface before the step", "is": "a minimum", "stiff_vibrations_per_cm": [2156], "bonded_neighbours_Å": {"Ge52": "Ge44 2.45, Ge45 2.45, Si49 2.46"}, "hirshfeld_charges_e": {"Ge52": 0.01}, "moments_muB": {"cell": 1.0, "Ge52": 0.59}, "gap_eV": {"r²SCAN+rVV10": 0.89, "HSE06-D3(BJ)": 1.24}, "band_edges_from_the_vacuum_eV": {"r²SCAN+rVV10": {"highest_filled": -4.99, "lowest_empty": -4.1}, "HSE06-D3(BJ)": {"highest_filled": -5.15, "lowest_empty": -3.92}}, "dipole_e_Å": -0.01}, {"state": "the arriving gas", "is": "a molecule of XeF₂", "lengths_Å": {"F81–Xe80": 2.0}, "bonded_neighbours_Å": {"Xe80": "F82 2.00, F81 2.00", "F81": "Xe80 2.00"}, "hirshfeld_charges_e": {"Xe80": 0.55, "F81": -0.28}, "homo_lumo_gap_eV": {"r²SCAN+rVV10": 4.63, "HSE06-D3(BJ)": 5.95}}, {"state": "the adsorbed complex", "is": "a minimum off the path, the lowest that was found with the gas whole, which may lie at another site", "energy_eV": -0.23, "lengths_Å": {"F81–Xe80": 2.01, "Xe80–Ge52": 3.88, "Xe80–Si49": 4.1}, "stiff_vibrations_per_cm": [2154], "bonded_neighbours_Å": {"Si49": "H73 1.49, Si42 2.35, Ge41 2.39, Ge52 2.46", "Ge52": "Ge44 2.45, Ge45 2.45, Si49 2.46", "Xe80": "F81 2.01, F82 2.01", "F81": "Xe80 2.01"}, "hirshfeld_charges_e": {"Si49": 0.05, "Ge52": 0.0, "Xe80": 0.57, "F81": -0.26}, "moments_muB": {"cell": 1.0, "Ge52": 0.55}, "gap_eV": {"r²SCAN+rVV10": 0.81, "HSE06-D3(BJ)": 1.17}, "dipole_e_Å": -0.07}, {"state": "the path's start", "is": "no minimum, but the point from which DFT's free relaxation began, as the potential's search placed it", "energy_eV": -0.12, "lengths_Å": {"Ge52–F81": 3.85, "F81–Xe80": 2.0}}, {"state": "the path's end", "is": "a minimum", "energy_eV": -5.43, "lengths_Å": {"Ge52–F81": 1.77, "F81–Xe80": 3.35}, "stiff_vibrations_per_cm": [2170], "bonded_neighbours_Å": {"Ge52": "F81 1.77, Ge44 2.45, Ge45 2.45, Si49 2.46", "Xe80": "none", "F81": "Ge52 1.77"}, "hirshfeld_charges_e": {"Ge52": 0.18, "Xe80": 0.09, "F81": -0.26}, "moments_muB": {"cell": 1.0, "Si48": 0.55}, "gap_eV": {"r²SCAN+rVV10": 0.72, "HSE06-D3(BJ)": 1.03}, "dipole_e_Å": -0.33, "other_bonds_since_the_reactants": "Si55–F82 formed, and Si48–Si55 and Xe80–F82 parted"}, {"state": "the surface after the step", "is": "a minimum", "lengths_Å": {"Ge52–F81": 1.77}, "stiff_vibrations_per_cm": [2169], "bonded_neighbours_Å": {"Ge52": "F81 1.77, Ge44 2.44, Ge45 2.45, Si49 2.46", "F81": "Ge52 1.77"}, "hirshfeld_charges_e": {"Ge52": 0.18, "F81": -0.26}, "gap_eV": {"r²SCAN+rVV10": 1.65, "HSE06-D3(BJ)": 2.04}, "band_edges_from_the_vacuum_eV": {"r²SCAN+rVV10": {"highest_filled": -5.38, "lowest_empty": -3.73}, "HSE06-D3(BJ)": {"highest_filled": -5.6, "lowest_empty": -3.57}}, "dipole_e_Å": -0.22}, {"state": "the leaving gas", "is": "a molecule of XeF", "bonded_neighbours_Å": {"Xe80": "F82 2.34"}, "hirshfeld_charges_e": {"Xe80": 0.25}, "moments_muB": {"molecule": 1.0, "F82": 0.61, "Xe80": 0.39}, "homo_lumo_gap_eV": {"r²SCAN+rVV10": 2.29, "HSE06-D3(BJ)": 3.51}}]}, "structures": {"about": "Positions in Å of the reacting groups and the atoms that hold them, with the vacuum along +z. The minima and saddles are r²SCAN+rVV10's. The slab is periodic in its plane, so two bonded atoms may be printed a cell apart.", "the path's start": "Ge44 6.83 1.43 13.95; Ge45 9.63 4.22 13.87; Si49 6.06 5.09 15.14; Ge52 7.77 3.32 15.20; Si55 11.57 -0.47 15.08; Xe80 8.35 1.61 19.54; F81 7.92 3.50 19.04; F82 8.78 -0.27 20.05", "the path's end": "Ge44 6.82 1.40 13.99; Ge45 9.64 4.25 13.84; Si49 6.02 5.12 15.12; Ge52 7.74 3.37 15.11; Si55 11.45 -1.04 15.71; Xe80 8.25 -0.01 18.03; F81 8.24 3.09 16.78; F82 10.93 -1.94 16.96"}, "notes_on_the_results": {"doubts": ["By the path's end, Si55–F82 formed, and Si48–Si55 and Xe80–F82 parted too. The equation doesn't show that, and the energies include it."]}, "run_times": ["r²SCAN+rVV10 relaxation in VASP, with the learned potential PET-MAD choosing the steps (79 atoms): 1,689 s on 16 vCPUs (Intel Xeon).", "r²SCAN+rVV10 single point in VASP, after a rough start in RPBE, 9 runs (79 to 82 atoms): 336 to 1,278 s each on 32 vCPUs (AMD EPYC, Intel Xeon).", "search for the step's paths with the learned potential PET-MAD and D3(BJ) (82 atoms): 1,352 s on 16 vCPUs (AMD EPYC).", "starts for a second search with the learned potential PET-MAD and D3(BJ) (82 atoms): 372 s on 8 vCPUs (AMD EPYC).", "searches for saddles and their ends with a learned potential, and not DFT (82 atoms): 38 s on one shared H100.", "single points on a second search's paths with the learned potential PET-MAD and D3(BJ) (82 atoms): 56 s on 4 vCPUs (Intel Xeon).", "r²SCAN+rVV10 relaxation in VASP, with the learned potential PET-MAD choosing the steps, 6 runs (79 to 82 atoms): 570 to 20,302 s each on 32 vCPUs (AMD EPYC, Intel Xeon).", "r²SCAN+rVV10 relaxation of a molecule in VASP, with the learned potential PET-MAD choosing the steps, 3 runs (2 to 3 atoms): 178 to 633 s each on 8 vCPUs (AMD EPYC, Intel Xeon).", "r²SCAN+rVV10 single point of a molecule in VASP, after a rough start in RPBE, 3 runs (2 to 3 atoms): 128 to 3,489 s each on 8 vCPUs (AMD EPYC, Intel Xeon).", "r²SCAN+rVV10 search for saddles and their ends in VASP, with the learned potential PET-MAD choosing the steps (82 atoms): 11,777 s on 32 vCPUs (AMD EPYC).", "search for the lowest product with the learned potential PET-MAD and D3(BJ) (82 atoms): 84 s on 16 vCPUs (Intel Xeon).", "first guesses at the step's saddles with the learned potential PET-MAD and D3(BJ) (82 atoms): 341 s on 16 vCPUs (AMD EPYC).", "relaxations with a learned potential, and not DFT (80 atoms): 6 s on one shared H100.", "checks of the proposed structures with the learned potential PET-MAD and D3(BJ) (82 atoms): 28 s on 8 vCPUs (AMD EPYC).", "rev-vdW-DF2 single point of a molecule in VASP, after a rough start in RPBE, 2 runs (2 to 3 atoms): 49 to 177 s each on 8 vCPUs (AMD EPYC, Intel Xeon).", "RPBE single point of a molecule in VASP, after a rough start in RPBE, 2 runs (2 to 3 atoms): 28 to 86 s each on 8 vCPUs (AMD EPYC).", "HSE06-D3(BJ) single point of a molecule in VASP, after a rough start in RPBE, 2 runs (2 to 3 atoms): 43 to 354 s each on 8 vCPUs (AMD EPYC, Intel Xeon).", "rev-vdW-DF2 single point in VASP, after a rough start in RPBE, 3 runs (79 to 82 atoms): 269 to 378 s each on 32 vCPUs (AMD EPYC, Intel Xeon).", "RPBE single point in VASP, after a rough start in RPBE, 3 runs (79 to 82 atoms): 181 to 316 s each on 32 vCPUs (AMD EPYC, Intel Xeon).", "HSE06-D3(BJ) single point in VASP, after a rough start in RPBE, 4 runs (79 to 82 atoms): 553 to 2,752 s each on 32 vCPUs (AMD EPYC, Intel Xeon).", "rev-vdW-DF2 single point in VASP, after a rough start in RPBE (80 atoms): 311 s on 16 vCPUs (AMD EPYC).", "RPBE single point in VASP, after a rough start in RPBE (80 atoms): 271 s on 16 vCPUs (AMD EPYC).", "r²SCAN+rVV10 force constants by finite differences in VASP, 4 runs (79 to 82 atoms): 2,823 to 9,881 s each on 32 vCPUs (AMD EPYC).", "r²SCAN+rVV10 force constants by finite differences in VASP, 2 runs (2 to 3 atoms): 507 to 1,086 s each on 8 vCPUs (AMD EPYC)."]}